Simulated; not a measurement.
{"material": "amorphous SiO₂/largely crystalline HfO₂ with an oxide layer of 75% U and 25% Yb", "family": "dipole layers between amorphous silica and largely crystalline hafnia", "design": {"dopant": "U", "codopant": "Yb", "share": 25}, "added_cations_1e14_per_cm2": {"U": 5.44, "Yb": 1.81}, "method": "Learned potentials made this structure. NEP89 quenched the two films, and PET-MAD relaxed them, and then, with every mass set to 25 u, melted the middle of the stack at 5000 K, held it at 3200 K for 4.5 ps, cooled it to 1400 K in 9 ps and then to 100 K, and relaxed it. r²SCAN in VASP at 420 eV (PAW, Γ point, dipole correction) then relaxed it for up to 12 steps, towards 0.12 eV/Å. Atoms tagged 0 stayed where the potentials put them, and those tagged 2 moved as one body. A threshold shift is the vacuum step of a blank, which is the same stack with a layer of HfO₂, less this stack's. The learned potential is poor for open 4f shells, so it melted Lu in place of Yb, and only the DFT relaxation tells the two apart. There Yb is trivalent, with its 4f electrons held in the core, so their levels are left out of the gap. Our DFT code has no PAW file of Eu, Gd or Yb with 4f in the core, so VASP calculated these cells. The undoped ones are our DFT code's.", "check_against_measurements": "This method missed its check: for six elements, differences between mean shifts were 0.32 V off, where 0.25 was allowed and predicting no change gives 0.44. That supports a large change's direction, and not its size. The other quantities are unchecked. No measured shift was compared for U. No measured shift was compared for Yb.", "limits": "There is no silicon channel, gate metal or fixed charge, and the layer was put at the interface by hand. The potentials have no explicit long-range electrostatics. PET-MAD's energies favour large dipoles more than r²SCAN's do, so it probably exaggerates differences between layers. The slab's free faces can set its gap. The melt's height is fixed by an assumed volume for each oxide, which the added thickness mostly repeats.", "note": "This is one small glass. Its step scatters from glass to glass by 0.6 to 1.2 V, depending on the layer, so only the mean of many is a prediction. A state's shares are of its weight inside VASP's PAW spheres, and another division would give other shares.", "zero_of_the_shifts": "The blank only adds HfO₂ to HfO₂, which should shift nothing, yet its vacuum step lies 0.26 ± 0.05 V from that of the stack with no layer, for an unknown cause. So the zero of these shifts is unsure by about that much, and those from the blank were mostly more negative than the measured ones. This layer's mean shift is negative from the blank and positive from the stack with no layer, so the calculation doesn't show which way it moves a threshold.", "threshold_shift_of_all_cells_V": {"mean": -0.079, "standard_error": 0.065, "cells": 127, "mean_from_the_stack_with_no_layer": 0.186}, "r2SCAN": {"vacuum_step_hafnia_less_silica_eV": -2.054, "slab_gap_eV": 0.624, "highest_filled_state_shares": {"O": 0.97, "Si": 0.01, "Hf": 0.0, "U": 0.0, "Yb": 0.02}, "lowest_empty_state_shares": {"O": 0.02, "Si": 0.0, "Hf": 0.01, "U": 0.97, "Yb": 0.0}, "threshold_shift_V": 0.534, "largest_force_left_eV_per_angstrom": 0.126, "dopants": {"U": {"effective_coordination_number": 4.52, "oxygen_bond_angstrom": 2.011, "share_of_its_oxygens_on_Si": 0.12, "share_of_its_oxygens_on_Hf": 0.56}, "Yb": {"effective_coordination_number": 5.44, "oxygen_bond_angstrom": 2.197, "share_of_its_oxygens_on_Si": 0.46, "share_of_its_oxygens_on_Hf": 0.31}}, "Si_O_Si_bridges": 43, "oxygens_on_one_Si": 10, "O_O_bonds": 0}, "structure_from_the_learned_potentials": {"cell_angstrom": [10.5, 10.5, 30.0], "elements": "O Si O Si O O O Si O O Si Si O O Si Si O Si O Si O O O O O O Si O O Si Si O Si O O O O O O O O O Si O Si Si Si Si O O O O O O O O Si Si O O O O Si Si O O Si O O O O Si O O Hf O Hf O O O O O O O Hf Hf O Hf O O O O O O O O O O O Hf O Hf O O O Hf Hf O Hf O Hf O O O O Hf O O O O O Hf Hf Hf O Hf O Hf O O O O O Hf Hf O Hf Hf Hf O Hf O Hf O O O O O O O O O O O O O U U O Yb O O O U Yb O O O O U U O U", "tags": "10011010111001110001011000111001110010000001100101111000100010110011111012112111111111122212211122222221211122212221212122211111222121122221112211111111111111111111111111111", "positions_angstrom": [[6.335, 1.853, 12.121], [8.084, 5.656, 6.534], [2.458, 1.23, 7.731], [2.224, 0.712, 11.521], [4.361, 6.257, 9.861], [4.621, 7.228, 5.439], [2.811, 3.173, 9.662], [8.967, 0.831, 7.119], [3.482, 2.371, 15.858], [6.417, 8.576, 10.73], [4.205, 2.75, 10.42], [7.81, 8.662, 6.736], [7.625, 8.585, 8.369], [8.239, 6.758, 10.38], [0.272, 5.19, 14.135], [6.834, 9.497, 9.488], [8.011, 5.58, 8.163], [2.859, 3.557, 5.701], [8.404, 7.239, 6.207], [7.298, 7.413, 11.448], [5.014, 1.647, 7.177], [8.315, 8.066, 12.543], [8.182, 0.108, 12.678], [6.356, 9.006, 6.104], [0.539, 3.223, 7.899], [4.599, 8.04, 7.903], [7.694, 1.184, 11.578], [7.701, 4.31, 12.569], [6.112, 6.397, 11.985], [5.016, 5.669, 5.853], [3.93, 6.607, 8.329], [7.504, 0.359, 10.162], [1.248, 7.376, 9.222], [10.231, 4.212, 12.918], [9.648, 1.973, 6.17], [4.716, 5.544, 7.431], [1.27, 0.842, 10.161], [10.43, 6.488, 8.887], [6.643, 5.344, 5.769], [5.637, 10.237, 8.692], [2.336, 6.854, 8.087], [2.965, 3.714, 7.313], [6.07, 1.26, 8.324], [9.365, 4.521, 10.363], [4.647, 5.792, 11.359], [10.417, 3.417, 6.38], [4.815, 8.59, 6.373], [0.771, 0.476, 13.943], [9.85, 0.458, 8.413], [9.813, 9.606, 10.842], [6.749, 9.745, 18.96], [3.622, 1.587, 11.385], [1.684, 7.088, 10.703], [3.967, 4.629, 5.106], [7.546, 1.38, 7.677], [0.984, 8.976, 8.978], [9.234, 9.429, 12.369], [3.644, 0.997, 6.588], [3.87, 9.921, 6.158], [9.304, 4.615, 6.149], [4.739, 4.096, 11.353], [1.226, 3.705, 5.398], [9.067, 5.797, 9.407], [9.089, 3.858, 11.833], [8.76, 9.914, 6.331], [3.258, 1.998, 5.342], [0.214, 10.239, 9.598], [3.778, 8.308, 14.167], [2.514, 9.697, 11.849], [0.84, 7.053, 16.376], [6.544, 6.219, 14.988], [2.073, 2.758, 8.265], [6.453, 2.563, 14.972], [3.306, 8.913, 23.072], [4.556, 9.598, 18.839], [9.666, 4.936, 18.289], [1.554, 7.799, 23.357], [1.532, 7.748, 21.301], [0.088, 7.658, 18.749], [1.615, 2.129, 21.268], [3.327, 3.068, 19.464], [6.35, 8.908, 15.026], [5.063, 2.504, 21.223], [0.629, 6.63, 13.587], [3.316, 6.683, 20.828], [3.408, 1.377, 20.725], [3.372, 7.956, 19.274], [10.305, 10.386, 24.46], [8.554, 3.984, 24.886], [5.052, 3.983, 24.894], [0.299, 10.463, 17.024], [8.556, 1.178, 24.835], [1.557, 9.238, 24.884], [2.019, 5.644, 19.751], [5.499, 2.3, 9.516], [7.188, 4.632, 20.083], [10.304, 8.914, 23.071], [8.553, 9.236, 24.886], [5.054, 6.426, 24.836], [3.306, 5.133, 24.462], [10.302, 1.136, 22.875], [3.306, 10.383, 24.463], [1.551, 6.428, 24.829], [8.359, 2.251, 21.173], [1.55, 1.179, 24.833], [10.264, 1.243, 20.753], [6.317, 2.107, 16.845], [5.196, 7.679, 21.227], [6.805, 10.384, 24.462], [3.307, 3.664, 23.071], [8.553, 2.548, 23.36], [3.135, 0.475, 18.947], [6.8, 3.665, 23.073], [3.306, 1.137, 22.88], [5.055, 9.235, 24.889], [6.12, 3.436, 13.268], [6.799, 6.387, 22.88], [4.652, 4.566, 14.204], [6.802, 8.915, 23.07], [0.806, 10.165, 20.268], [10.304, 6.386, 22.876], [8.553, 7.799, 23.36], [6.803, 5.133, 24.464], [6.848, 6.62, 20.518], [7.806, 0.514, 16.512], [10.298, 8.499, 20.534], [5.362, 8.126, 17.411], [1.525, 3.832, 19.034], [1.557, 3.986, 24.886], [3.306, 6.387, 22.879], [5.058, 1.178, 24.838], [1.974, 0.037, 14.868], [8.556, 6.425, 24.83], [8.512, 3.335, 19.289], [5.287, 3.713, 19.541], [10.306, 3.662, 23.071], [5.054, 7.797, 23.361], [1.556, 2.548, 23.359], [10.305, 5.134, 24.459], [8.765, 10.174, 20.893], [7.016, 0.64, 20.682], [8.511, 7.538, 21.191], [5.054, 2.547, 23.363], [6.803, 1.139, 22.878], [8.666, 7.996, 16.287], [1.122, 2.413, 17.527], [3.674, 6.305, 16.03], [4.84, 5.547, 20.058], [8.885, 2.28, 11.445], [5.233, 3.721, 17.492], [2.858, 9.02, 17.147], [9.316, 1.365, 18.849], [10.368, 3.312, 20.034], [9.7, 5.282, 15.427], [10.192, 1.41, 14.796], [6.683, 2.097, 19.129], [9.174, 6.419, 17.175], [3.378, 4.281, 15.844], [2.109, 4.918, 17.411], [2.45, 0.652, 16.783], [5.193, 0.36, 17.164], [7.635, 6.925, 18.596], [1.268, 1.366, 12.683], [2.121, 7.284, 17.69], [2.037, 7.797, 12.586], [4.998, 10.459, 20.658], [8.227, 3.026, 17.198], [3.721, 6.393, 12.509], [10.489, 9.583, 13.388], [5.1, 7.126, 14.45], [9.762, 1.519, 16.822], [1.645, 4.437, 14.715], [6.841, 9.244, 16.89]]}, "structure_after_r2SCAN": {"cell_angstrom": [10.5, 10.5, 30.0], "elements": "O Si O Si O O O Si O O Si Si O O Si Si O Si O Si O O O O O O Si O O Si Si O Si O O O O O O O O O Si O Si Si Si Si O O O O O O O O Si Si O O O O Si Si O O Si O O O O Si O O Hf O Hf O O O O O O O Hf Hf O Hf O O O O O O O O O O O Hf O Hf O O O Hf Hf O Hf O Hf O O O O Hf O O O O O Hf Hf Hf O Hf O Hf O O O O O Hf Hf O Hf Hf Hf O Hf O Hf O O O O O O O O O O O O O U U O Yb O O O U Yb O O O O U U O U", "tags": "10011010111001110001011000111001110010000001100101111000100010110011111012112111111111122212211122222221211122212221212122211111222121122221112211111111111111111111111111111", "positions_angstrom": [[6.416, 1.778, 12.187], [8.084, 5.656, 6.534], [2.458, 1.23, 7.731], [2.337, 0.544, 11.48], [4.333, 6.218, 9.858], [4.621, 7.228, 5.439], [2.821, 3.128, 9.672], [8.967, 0.831, 7.119], [3.532, 1.625, 15.675], [6.357, 8.457, 10.684], [4.222, 2.679, 10.398], [7.81, 8.662, 6.736], [7.625, 8.585, 8.369], [8.228, 6.655, 10.397], [0.34, 4.766, 14.067], [6.792, 9.44, 9.486], [8.011, 5.58, 8.163], [2.859, 3.557, 5.701], [8.404, 7.239, 6.207], [7.253, 7.324, 11.422], [5.014, 1.647, 7.177], [8.289, 7.991, 12.49], [8.31, 0.049, 12.711], [6.356, 9.006, 6.104], [0.539, 3.223, 7.899], [4.599, 8.04, 7.903], [7.738, 1.082, 11.588], [7.768, 4.188, 12.478], [6.085, 6.284, 11.96], [5.016, 5.669, 5.853], [3.93, 6.607, 8.329], [7.477, 0.242, 10.219], [1.244, 7.376, 9.219], [10.304, 3.91, 12.789], [9.648, 1.973, 6.17], [4.716, 5.544, 7.431], [1.293, 0.756, 10.209], [10.43, 6.488, 8.887], [6.643, 5.344, 5.769], [5.637, 10.237, 8.692], [2.336, 6.854, 8.087], [2.965, 3.714, 7.313], [6.07, 1.26, 8.324], [9.407, 4.443, 10.278], [4.655, 5.672, 11.307], [10.417, 3.417, 6.38], [4.815, 8.59, 6.373], [0.929, 0.077, 13.825], [9.85, 0.458, 8.413], [9.757, 9.543, 10.754], [6.83, 8.908, 18.562], [3.69, 1.471, 11.334], [1.647, 7.07, 10.719], [3.967, 4.629, 5.106], [7.546, 1.38, 7.677], [0.984, 8.976, 8.978], [9.238, 9.302, 12.27], [3.644, 0.997, 6.588], [3.87, 9.921, 6.158], [9.304, 4.615, 6.149], [4.788, 4.003, 11.315], [1.226, 3.705, 5.398], [9.082, 5.761, 9.387], [9.121, 3.715, 11.703], [8.76, 9.914, 6.331], [3.258, 1.998, 5.342], [0.201, 10.225, 9.58], [3.644, 7.802, 14.399], [2.65, 9.528, 11.802], [0.861, 6.292, 16.331], [6.374, 5.39, 14.634], [2.073, 2.758, 8.265], [6.444, 2.335, 14.942], [3.451, 7.878, 22.913], [4.668, 8.666, 18.545], [9.741, 4.078, 18.209], [1.698, 6.764, 23.199], [1.695, 6.826, 21.136], [0.158, 6.741, 18.685], [1.751, 1.153, 21.09], [3.482, 2.073, 19.38], [6.405, 8.225, 14.644], [5.246, 1.424, 21.079], [0.809, 6.219, 13.649], [3.467, 5.771, 20.708], [3.547, 0.361, 20.574], [3.677, 6.91, 19.027], [10.449, 9.351, 24.302], [8.698, 2.949, 24.728], [5.197, 2.948, 24.735], [0.398, 9.68, 16.762], [8.7, 0.143, 24.676], [1.701, 8.203, 24.725], [2.19, 4.638, 19.764], [5.544, 2.282, 9.524], [7.309, 3.655, 20.038], [10.448, 7.879, 22.912], [8.698, 8.201, 24.727], [5.198, 5.391, 24.678], [3.45, 4.098, 24.304], [10.446, 0.101, 22.717], [3.451, 9.348, 24.304], [1.696, 5.393, 24.67], [8.485, 1.281, 21.019], [1.695, 0.144, 24.674], [10.379, 0.298, 20.598], [6.414, 1.466, 16.652], [5.341, 6.731, 21.107], [6.949, 9.349, 24.304], [3.451, 2.629, 22.913], [8.697, 1.513, 23.202], [3.26, -0.48, 18.79], [6.945, 2.63, 22.914], [3.45, 0.102, 22.722], [5.199, 8.2, 24.731], [6.199, 3.36, 13.288], [6.943, 5.352, 22.722], [4.354, 4.009, 14.047], [6.946, 7.88, 22.912], [0.903, 9.223, 20.102], [10.448, 5.351, 22.717], [8.697, 6.764, 23.201], [6.947, 4.098, 24.306], [6.946, 5.608, 20.504], [7.885, -0.101, 16.157], [10.404, 7.577, 20.484], [5.464, 7.377, 16.873], [1.69, 2.881, 19.008], [1.702, 2.951, 24.727], [3.45, 5.352, 22.72], [5.202, 0.142, 24.68], [2.076, -0.58, 14.692], [8.7, 5.39, 24.671], [8.635, 2.464, 19.196], [5.413, 2.746, 19.482], [10.45, 2.627, 22.912], [5.199, 6.762, 23.203], [1.7, 1.513, 23.2], [10.45, 4.099, 24.301], [8.849, 9.226, 20.674], [7.118, -0.276, 20.48], [8.64, 6.569, 21.067], [5.198, 1.512, 23.204], [6.947, 0.104, 22.72], [8.668, 7.291, 16.363], [1.304, 1.544, 17.444], [3.65, 5.56, 16.078], [4.982, 4.525, 20.135], [8.911, 2.153, 11.298], [5.271, 2.896, 17.469], [2.901, 8.18, 17.089], [9.419, 0.472, 18.679], [10.492, 2.36, 19.902], [9.673, 4.76, 15.309], [10.341, 0.935, 14.745], [6.826, 1.218, 18.95], [9.199, 5.625, 17.172], [3.352, 3.523, 15.741], [2.139, 4.094, 17.391], [2.614, -0.16, 16.634], [5.26, -0.366, 16.854], [7.656, 5.897, 18.543], [1.44, 1.139, 12.731], [2.179, 6.401, 17.622], [2.004, 7.672, 12.638], [5.154, 9.457, 20.379], [8.35, 2.249, 17.093], [3.708, 6.176, 12.507], [10.584, 9.266, 13.199], [4.938, 6.541, 14.447], [9.886, 0.768, 16.711], [1.597, 3.879, 14.723], [6.925, 8.633, 16.486]]}, "run_times": ["melt and quench of 2 cells with the learned potential PET-MAD, 64 runs (173 atoms): 2,969 to 5,810 s each on 4 vCPUs (AMD EPYC, Intel Xeon).", "r²SCAN relaxation in VASP, 127 runs (173 atoms): 1,730 to 6,597 s each on 16 vCPUs (AMD EPYC, Intel Xeon).", "HSE06 single point in VASP, 4 runs (173 atoms): 1,782 to 3,195 s each on 16 vCPUs (AMD EPYC, Intel Xeon).", "r²SCAN relaxation in VASP, with no result as it passed its time limit: 24,004 s on 16 vCPUs (Intel Xeon)."]}